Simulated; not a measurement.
{"material": "amorphous Si₉₀Zr₁₀ oxynitride with 42% N", "nominal_atomic_percent": {"N": 26.17, "O": 36.14, "Si": 33.93, "Zr": 3.77}, "how_its_cells_were_made": "The learned potential PET-MAD-S 1.6 cooled 6 melts of about 100 atoms (starting temperature 3700 to 4300 K) at 82 to 95 K/ps, with its pressure corrected to DFT's, to 45% of their starting temperature, and then to 300 K in a few ps. VASP, in r²SCAN+rVV10 without spin, then relaxed each glass's atoms and volume at 0 K. Springs kept the hot anions from pairing. So fast a quench leaves more disorder than a real glass has, and the composition may really crystallise or unmix.", "cell": "Number 6 of 6. One cell's values scatter about the glass's.", "atoms_in_the_cell": {"N": 26, "O": 37, "Si": 34, "Zr": 4}, "structure": {"method": "A learned potential's quench, last relaxed in r²SCAN+rVV10 by our DFT code.", "cubic_cell_side_angstrom": 10.688, "positions_angstrom": {"N": [[4.97, 7.17, 9.69], [1.37, 0.57, 4.03], [0.48, 1.67, 1.24], [6.78, 1.89, 9.31], [4.56, 4.26, 2.61], [4.33, 5.25, 7.79], [5.43, 2.82, 6.7], [2.54, 8.58, 0.25], [2.32, 3.76, 7.14], [0.56, 6.81, 3.01], [10.24, 7.24, 8.05], [4.35, 0.48, 5.62], [1.81, 4.09, 2.73], [0.82, 9.0, 5.66], [0.27, 9.43, 1.91], [6.61, 4.54, 4.6], [6.89, 10.63, 2.41], [7.2, 2.93, 2.26], [1.64, 6.62, 6.58], [5.79, 9.08, 7.62], [9.0, 5.81, 5.46], [1.48, 2.03, 9.31], [0.21, 4.42, 0.92], [8.32, 2.54, 7.55], [2.94, 3.18, 0.51], [8.81, 3.15, 10.54]], "O": [[0.64, 4.51, 5.31], [2.06, 8.55, 8.01], [9.44, 8.8, 4.0], [6.97, 5.43, 1.93], [6.13, 9.17, 5.2], [0.09, 4.25, 8.84], [4.58, 9.66, 1.55], [6.46, 7.98, 1.61], [0.89, 10.28, 10.14], [8.4, 8.85, 6.37], [6.71, 6.76, 6.41], [9.03, 5.81, 10.08], [6.63, 4.43, 8.79], [4.09, 2.65, 8.83], [7.7, 7.83, 9.16], [9.85, 4.45, 3.19], [9.61, 0.91, 9.48], [9.28, 1.0, 3.1], [8.91, 7.4, 1.91], [1.86, 0.69, 6.37], [5.35, 1.81, 1.04], [10.32, 8.0, 10.47], [7.23, 7.1, 3.93], [2.05, 6.44, 9.45], [3.62, 8.62, 5.83], [0.09, 2.38, 7.05], [3.26, 6.03, 0.91], [9.77, 0.52, 5.75], [5.45, 1.91, 3.8], [3.15, 2.57, 4.54], [5.08, 4.65, 10.59], [6.29, 9.63, 10.35], [9.2, 2.99, 5.03], [3.54, 0.47, 10.18], [2.49, 0.21, 1.79], [3.16, 5.1, 4.88], [7.15, 1.0, 5.46]], "Si": [[6.16, 1.51, 2.4], [1.44, 3.22, 1.28], [3.23, 3.98, 3.71], [7.3, 5.93, 5.11], [10.2, 8.07, 2.71], [9.25, 7.29, 9.42], [5.65, 1.65, 5.41], [6.67, 2.94, 7.89], [1.0, 0.25, 2.39], [6.3, 4.32, 3.02], [6.87, 8.37, 6.47], [0.65, 10.66, 5.49], [4.84, 9.62, 6.17], [2.79, 1.08, 5.05], [9.38, 2.06, 6.34], [2.17, 8.29, 6.39], [0.82, 8.94, 0.34], [0.38, 1.08, 10.19], [9.9, 4.46, 10.21], [2.0, 5.05, 6.03], [3.88, 4.54, 1.06], [3.32, 10.07, 0.69], [6.13, 8.46, 9.23], [4.02, 3.66, 7.52], [9.79, 4.5, 4.87], [1.04, 3.13, 8.08], [3.27, 7.13, 10.37], [0.53, 5.27, 2.47], [5.28, 5.52, 9.06], [1.25, 7.11, 8.22], [8.48, 2.02, 9.21], [6.16, 9.53, 1.31], [3.11, 2.01, 9.92], [7.42, 6.95, 2.34]], "Zr": [[9.95, 7.62, 5.97], [6.56, 3.2, 0.12], [9.26, 2.7, 2.14], [8.12, 10.39, 4.18]]}}, "density": {"method": "The volume that VASP's r²SCAN+rVV10 gave after the learned potential's quench.", "known_error": "It was 4% from the measured density (root mean square) in 45 oxide glasses and dense films.", "g_per_cm3": 3.1}, "thermal_conductivity": {"method": "Calculated by the harmonic theory of Allen and Feldman, in r²SCAN+rVV10 without spin, by our plane-wave PAW DFT code. That relaxed the cell's atoms again at its volume, to 0.003 eV/Å, and found its force constants by perturbation theory, at 500 eV and Γ. They were interpolated to 4×4×4 wavevectors, with the long-ranged forces of the Born charges. A mode's diffusivity sums its couplings to the others by the heat flux, and we gave that sum's delta function a Gaussian's standard deviation of 1.6 meV, which is four spacings of the lower half of the modes. The modes have Bose–Einstein statistics, and the structure is frozen at every temperature. Anharmonicity, the long free paths of sound waves, any electrons' heat and a film's interfaces are left out.", "known_error": "It usually reads low, and it failed its check on films. For about 55 bulk oxide glasses at room temperature, it gave a median 0.8 of the measured value, and 0.65 to 1.1 for eight in ten. About a quarter of those were measured as diffusivities, which we multiplied by our own heat capacities. For 19 oxide and nitride films the median was 0.8 too, but that range was 0.5 to 1.6, and it predicted the changes between one laboratory's films no better than assuming none. In–Zn and In–Ga–Zn oxides read 0.45 to 0.75, and no oxide of Hf or Zr could be checked. Other temperatures are nearly unchecked, and the cold values can be much lower still, as Si₃N₄'s was at 100 K.", "at_300_k_w_per_m_k": 1.02, "along_x_y_and_z_at_300_k_w_per_m_k": [1.1, 1.06, 0.901], "by_temperature_w_per_m_k": {"100 K": 0.419, "150 K": 0.641, "200 K": 0.805, "250 K": 0.928, "300 K": 1.02, "400 K": 1.15, "500 K": 1.23, "600 K": 1.28}}, "dielectric_response": {"method": "Perturbation theory in r²SCAN+rVV10 by our DFT code, on a shifted 2×2×2 mesh, with the ions' part from the harmonic modes at Γ. One soft mode can dominate that part in a cell.", "known_error": "These weren't themselves checked against measurements. In 356 oxide cells both constants were a median 2% above those of a method in VASP, whose static constant erred by about 25% against measured oxides. That one was 1.6 to 1.8 times too high for five of nine films with much La or Zr, and only 0.4 to 0.6 of the four highest measured constants, those of Nb₂O₅, SrTa₂O₆, LaLuO₃ and a bismuth borate.", "electronic_dielectric_constant": 3.35, "static_dielectric_constant": 7.94, "mean_born_charges_e": {"N": -2.26, "O": -1.93, "Si": 3.3, "Zr": 4.51}}, "run_times": ["r²SCAN+rVV10 relaxation, perturbation theory with a field and Allen–Feldman sums in our DFT code (101 atoms): 410 s on 16 vCPUs (AMD EPYC)."]}